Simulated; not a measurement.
{"formula": "WO(P2O7)", "space_group": "C2/m", "property": "point defect", "of": {"defect": "Cl on O's site", "site": ["O", "4i", 0.0126, 0, 0.7554]}, "method": {"name": "r²SCAN+rVV10 supercell at one k-point, searched from several starting structures in PBEsol, relaxed in VASP, given its energies by single points in our DFT code, corrected for its size, and set against HSE06's band edges", "program": "VASP 6.6.1 for the supercells' structures, with our DFT code for their energies, our DFT code for the band edges and the permittivity, and pydefect 0.10.1 for the correction", "known_error": "Twenty donors' levels were 0.15 eV from measured ones on average, but the seven deeper than 0.1 eV were 0.4 off and the worst 1.4; formation energies were 0.5 eV off for Schottky and Frenkel pairs, nearly all in halides, and a like calculation of neutral oxygen vacancies was 0.8 eV off. All those tests but the oxygen vacancies' had VASP's energies for the supercells, and not our DFT code's. The cells weren't relaxed again in our DFT code, which would usually change the energies only slightly. A capture's relaxation and emission peak are more sensitive to that."}, "notes": ["Only the nearest neighbours are listed, so longer bonds may be left out. In such a compound of W, HSE06's gap may be too wide as well as too narrow, and the levels' depths err with it. The edges' error also passes into the formation energies of charged states, and of those with a shallow or localised carrier.", "The remaining notes are on the crystal's structure and ground state.", "The gap in r²SCAN+rVV10 is typically 20 to 30% too narrow, by our tests."], "caution": "Some of these results are doubtful; see the notes after them.", "values": {"host_band_gap_eV": 3.59, "stable_charges": [1, 0], "further_charges_may_be_stable": true, "transition_levels": [{"charges": "+1/0", "above_valence_band_eV": 2.53, "below_conduction_band_eV": 1.07, "kind": "electron localised at the defect"}], "formation_energy_with_fermi_level_at_valence_band_top_eV": {"+1": -2.41, "0": 0.12}, "formation_energy_with_fermi_level_in_mid_gap_eV": -0.61, "growth_for_these_energies": {"favours_the_defect": "most", "chemical_potentials_from_elements_at_0_K_eV": {"Cl": -1.2, "O": -2.86}, "in_equilibrium_with": ["Cl₂ gas at 1000 K and 1 bar", "solid P₂O₅ from the Materials Project", "solid WPO₅ from the Materials Project"]}, "unpaired_electrons": {"+1": 0, "0": 1}, "capture_of_a_carrier": {"charge_before": 0, "captures": "hole", "zero_phonon_line_eV": 2.53, "relaxation_energy_eV": 0.72, "mean_phonon_energy_meV": 110, "huang_rhys_factor": 6.6, "classical_barrier_to_nonradiative_capture_eV": 1.14, "emission_peak_if_radiative_eV": 1.81, "emission_width_at_300_K_eV": 0.67}}, "structure": {"cell": {"a": 15.392, "b": 5.148, "c": 6.901, "beta": 102.55}, "sites": [["W", "4i", 0.0996, 0, 0.2943], ["P", "4i", 0.3365, 0, 0.9531], ["P", "4i", 0.3406, 0, 0.3866], ["O", "4i", 0.0126, 0, 0.7554], ["O", "4i", 0.2424, 0, 0.3611], ["O", "4i", 0.24, 0, 0.8814], ["O", "4i", 0.3733, 0, 0.1872], ["O", "8j", 0.112, 0.2648, 0.1089], ["O", "8j", 0.1142, 0.2621, 0.5012]], "relaxed_in": "r²SCAN+rVV10", "starting_structure": "a calculated one from the Materials Project"}, "ground_state": {"method": "r²SCAN+rVV10", "program": "our DFT code", "energy_above_hull_meV_per_atom": 0, "magnetic_order": "none"}, "notes_on_the_results": {"notes": ["Charges from +1 to −1 were calculated, in a supercell of 88 atoms whose images lie 9.5 Å apart. There, at one mean-value k-point, away from Γ, VASP relaxed eleven defect structures with PBEsol, and then, with r²SCAN+rVV10, the best at each charge that the defect held. A relaxation stops, often at its first step in the second functional, once it is predicted to gain under 4 meV more in the first or 8 meV in the second, and that gain is counted. One that runs out of steps may have up to 50 meV left. The size correction (after Kumagai and Oba) uses a static permittivity of 4.6 to 14.0 by axis. Of three sites it is on the one that is lowest at a charge of +1, by 1.48 and 2.34 eV in PBEsol. Its other charges were started only there, and on another site its levels may differ. Of the six sites that O has, only three were calculated.", "Aligned by the mean electrostatic potential, HSE06's valence-band top lies 0.76 eV below r²SCAN+rVV10's, and its conduction-band bottom 0.41 eV above r²SCAN+rVV10's, whose gap is 2.42 eV with the supercell's settings. These values leave out spin–orbit coupling, which hardly changes the ground state's gap. Unless it is said below, a deep level stays put while those edges move, so its depth changes by that edge's shift.", "The formation energies and levels are from single points in our DFT code with r²SCAN+rVV10, at the same k-point, on the structures that VASP relaxed: the perfect cell's and the defect's at charges of +1 and 0, and also as the trapped electron distorts it. The elements' energies are our DFT code's too, as the chemical potentials are. The structures, the spins, the orbitals that decide which states count and the relaxation that follows a capture are VASP's. So are r²SCAN's own gap and band edges above, and the energy by which the perfect crystal traps a carrier, which therefore compares only roughly with the energies here.", "At the level (+1/0) the electron is localised on a single W (one with 1 Cl and 5 O neighbours). Its energy is taken from the orbital that it fills, in the distorted cell with that orbital empty, since r²SCAN would spread it out, and moves with the conduction-band bottom from r²SCAN to HSE06. It isn't known whether the defect can turn negative, since no starting structure put a second electron into the first one's distortion.", "At a charge of +1, it has 1 W at 2.20 Å, where O had 1 W at 1.69 Å, and lies 0.3 Å off the site. At a charge of 0 the defect has the localised electron. 71% of its orbital is on one W, with 9% on one Cl nearby. The W's 5 bonds to O, of 1.87 to 1.96 Å, lengthen by between 0.01 and 0.07 Å, and its bond to Cl, of 2.20 Å, hardly changes.", "At a charge of 0 the defect can capture a hole from the valence-band top, which frees 2.53 eV. The atoms then move, by 1.3 amu^½ Å in mass-weighted distance, and give 0.72 eV to phonons, so the emission peaks at 1.81 eV. Of that relaxation, 0.32 eV is the correction for the cell's size, mostly for the ions' polarisation beyond it. The motion and its forces are only those within the cell. By the forces that set off that motion, the phonons' mean energy is 110 meV, and so the Huang–Rhys factor is 6.6. That makes the band 0.66 eV wide at half its height in the cold, and 0.67 eV at 300 K. The two states' parabolas cross 1.1 eV up, which is the classical barrier to capture without light. Any error in HSE06's gap passes into these energies. Stiff modes rule the phonons' mean energy, so the Huang–Rhys factor is a lower bound. The hole is taken from its band's edge, though by this method it first traps itself in this crystal, by 1.05 eV, which would lower the zero-phonon line by as much. In our tests in GaN, this method's emission peaks were 0.15 to 0.9 eV too low.", "At a charge of −1 the extra electrons spread widely from each of the search's usual starting structures that settled in PBEsol, whose conduction band lies too low. So three distorted starting structures were relaxed again at a k-point where that band lies 0.05 eV higher. None gave a settled structure with those electrons localised in the gap. A DX centre isn't ruled out.", "By this method an electron also traps itself in the perfect crystal, by 0.41 eV, so no more than the rest of its depth binds it to the defect.", "Cl₂ and O₂ are taken as no richer than at 1000 K and 1 bar, and all else is at 0 K. With the Fermi level less than 2.41 eV above the valence-band top its energy is below zero, so it would form until it had pushed the Fermi level back. The supercell's shape and volume were held, and the strain around this Cl reaches its images, so the formation energies may be too high or too low."]}, "run_times": {"this_property": ["Our DFT code, r²SCAN single point (22 atoms, 48 k-points): 15 s on 4 vCPUs (AMD EPYC).", "Our DFT code, r²SCAN single point (22 atoms, 144 k-points): 9 s on 16 vCPUs (AMD EPYC).", "Our DFT code, r²SCAN single point with band energies, 2 runs (22 atoms, 48 k-points): 7 s (bands at 38 k-points) and 10 s (bands at 78 k-points) on 16 vCPUs (AMD EPYC).", "Our DFT code, HSE06 single point with band energies (22 atoms, 48 k-points, bands at 2 k-points): 2.2 min on 16 vCPUs (AMD EPYC).", "Our DFT code, r²SCAN single point with band energies (22 atoms, 100 k-points, bands at 4 k-points): 8 s on 16 vCPUs (AMD EPYC).", "Our DFT code, r²SCAN DFPT Γ-point phonons, permittivity and Born charges with their ground state (22 atoms, 72 k-points, further k-points of its own for the field's response): 71 s on 16 vCPUs (AMD EPYC).", "pydefect, finite-size charge corrections, 14 runs: 2 to 6 s each on 4 vCPUs, summing to 45 s.", "Our DFT code, r²SCAN+rVV10 single point, 4 runs (88 atoms, 1 k-point): from 18 s to 2.5 min (spin-polarised) on 4 vCPUs (Intel Xeon), summing to 4.6 min.", "Our DFT code, r²SCAN+rVV10 single point with band energies, 2 runs (22 atoms, 100 k-points): 24 s (bands at 4 k-points) and 29 s (bands at 14 k-points) on 4 vCPUs (Intel Xeon).", "Its runs, timed or not, include those on the perfect crystal, and any on an element, but not those behind its hull of competing phases."]}}